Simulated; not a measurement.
{"formula": "Li7H5O", "space_group": "Cmcm", "property": "refractive index and optical absorption", "method": {"name": "r²SCAN by independent particles, moved to HSE06's gap, without excitons, local fields, phonons or spin–orbit coupling", "program": "dft", "known_error": "In our tests on 54 crystals with direct gaps over 1.2 eV, it missed the refractive index measured below the gap by 3% on average, while Abbe numbers were about a quarter too high, and absorption near the edge was often only half the measured."}, "notes": ["Coordinates of k are in the reciprocal axes of the conventional cell.", "The remaining notes are on the crystal's structure and ground state.", "The gap in r²SCAN is typically 20 to 30% too narrow, by our tests."], "structure": {"cell": {"a": 2.82, "b": 9.384, "c": 16.067}, "sites": [["Li", "4c", 0, 0.4302, 0.25], ["Li", "8f", 0, 0.0895, 0.6154], ["Li", "8f", 0, 0.2025, 0.1822], ["Li", "8f", 0, 0.3654, 0.5365], ["O", "4c", 0, 0.8002, 0.25], ["H", "4a", 0, 0, 0], ["H", "8f", 0, 0.2743, 0.074], ["H", "8f", 0, 0.4581, 0.6499]], "relaxed_in": "r²SCAN", "starting_structure": "a calculated one from the Alexandria database"}, "values": {"refractive_index_at_long_wavelengths": 1.82, "electronic_permittivity": 3.3, "refractive_index_at_589_nm": 1.87, "refractive_index_at_589_nm_by_polarisation": {"along a": 1.86, "along b": 1.88, "along c": 1.87}, "birefringence_at_long_wavelengths": 0.017, "birefringence_at_589_nm": 0.018, "abbe_number": 22, "onset_of_direct_absorption_at_1_per_μm_eV": 4.94, "onset_above_band_gap_eV": 0.26, "onset_of_direct_absorption_at_10_per_μm_eV": 5.03, "direct_absorption_at_589_nm_per_μm": 0, "efficiency_of_an_ideal_solar_cell_0.5_μm_thick_by_direct_absorption_percent": 0.0}, "ground_state": {"method": "r²SCAN", "program": "dft", "energy_above_hull_meV_per_atom": 46, "magnetic_order": "none"}, "notes_on_the_results": {"notes": ["Every transition is moved up by 0.56 eV, which makes the least direct gap 4.77 eV, as in HSE06. The band gap in HSE06 is 4.67 eV, and without phonons nothing is absorbed between the two.", "The transition across r²SCAN's least direct gap, at the zone-boundary point k = (0, 1, 0), is forbidden or nearly so: its Kane energy 2|p|²/m is under 0.01 eV. The first transition at that point whose mean Kane energy is 1 eV or more lies 0.45 eV higher.", "Some polarisation reaches 1 per μm at 4.91 eV, and at 5.00 eV all of them do, a spread of 0.09 eV. By axis, it is first reached at 4.99 eV along a, 5.00 eV along b and 4.91 eV along c.", "Up to 12 eV, the mean ε₂, smoothed by 0.1 eV, has a peak of 5.1 at 8.2 eV.", "The onsets share the error of HSE06's gap. In our tests on crystals other than halides to which it gave 4 to 6 eV, HSE06 missed 14 measured band gaps by 0.4 eV on average, nearly always too narrow, and 28 edges of absorption by as much, either way."]}, "run_times": {"this_property": ["HSE06 single point with band energies (26 atoms, 40 k-points, bands at 7 k-points): 10 s on 16 vCPUs (Intel Xeon).", "r²SCAN single point with independent-particle optics (26 atoms, 80 k-points, 20-point k-mesh for the optics, 89 bands, k·p interpolation between the k-points): 51 s on 4 vCPUs (Intel Xeon).", "r²SCAN single point with independent-particle optics (26 atoms, 80 k-points, 1 k-point for the optics, 38 empty bands): 8 s on 4 vCPUs (AMD EPYC).", "Together these used 6.6 vCPU-minutes."]}}